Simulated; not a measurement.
{"formula": "Sr2TiSnO6", "space_group": "C2/m", "property": "relaxed structure and formation energy", "method": {"name": "r²SCAN", "program": "dft", "known_error": "On oxides and halides in our tests, it missed measured formation enthalpies by 0.07 eV per atom and volumes by 1% on average. Its competing phases and elements may have used any of our builds. Put on one zero, their energies agreed within 0.13 meV per atom in nine of ten, but about one magnetic run in fifty ended in another state."}, "notes": ["A learned potential took the relaxation's first steps, and DFT finished it. No distortion of lower symmetry was looked for, except any that an order of spins or orbitals brings, so the crystal may be unstable against one.", "The values with spin–orbit coupling rest on a further run, with no atom moved. All the others leave it out.", "The hull is built from a list of measured and predicted phases of these elements, in the same method. Most of those were relaxed by a learned potential and then loosely by DFT, which in a few left the potential's cell as it was.", "In our tests the cohesive energies of 22 transition metals missed by 0.4 eV per atom on average, and a compound carries its elements' errors in proportion.", "A label such as O1 counts that element's sites, in the structure's order.", "In a wide-gap oxide of Ti, V, Nb, Ta, Mo or W, the gap in r²SCAN is typically 0 to 15% below the measured edge of absorption, by our tests."], "values": {"formation_energy_eV_per_atom": -2.96, "energy_above_hull_meV_per_atom": 8, "cohesive_energy_eV_per_atom": 5.82, "band_gap_eV": 3.56, "gap_is_direct": true, "least_direct_gap_eV": 3.56, "density_g_per_cm3": 5.78, "volume_Å3_per_atom": 12.58, "magnetic_order": "none", "formation_energy_with_spin_orbit_eV_per_atom": -2.958, "band_gap_with_spin_orbit_eV": 3.56, "least_direct_gap_with_spin_orbit_eV": 3.56, "dimensions_of_bonding": 3, "is_polar": false, "nearest_neighbours_Å": {"Ti–O": 1.96, "Sn–O": 2.05, "Sr–O": 2.54}, "neighbours": {"Sr": "12 O at 2.54 to 3.11 Å [SrO₁₂ cuboctahedron]", "Ti": "6 O at 1.96 Å [TiO₆ octahedron]", "Sn": "6 O at 2.05 Å [SnO₆ octahedron]", "O1": "1 Ti at 1.96 Å, 1 Sn at 2.05 Å (Ti–O–Sn 163°) and 4 Sr (1 at 2.54, 2 at 2.83 and 1 at 3.11 Å)", "O2": "1 Ti at 1.96 Å, 1 Sn at 2.05 Å (Ti–O–Sn 167°) and 4 Sr (2 at 2.65, 1 at 2.97 and 1 at 2.98 Å)"}, "shortest_distances_of_other_pairs_Å": {"Sr–Ti": 3.43, "Sr–Sn": 3.44, "Sr–Sr": 3.96, "Ti–Sn": 3.96}, "lowest_mixture_of_other_formulas": [{"formula": "SrSnO3", "space_group": "Pnma", "share_of_atoms": 0.5, "formation_energy_eV_per_atom": -2.482, "structure_is_from": "the Materials Project"}, {"formula": "SrTiO3", "space_group": "I4/mcm", "share_of_atoms": 0.5, "formation_energy_eV_per_atom": -3.454, "structure_is_from": "the Materials Project"}], "energy_above_that_mixture_meV_per_atom": 8}, "structure": {"cell": {"a": 9.726, "b": 5.62, "c": 5.651, "beta": 125.44}, "sites": [["Sr", "4i", 0.2502, 0, 0.7534], ["Ti", "2a", 0, 0, 0], ["Sn", "2d", 0, 0.5, 0.5], ["O", "4i", 0.2442, 0, 0.2974], ["O", "8j", 0.0279, 0.2447, 0.7839]], "relaxed_in": "r²SCAN", "before_relaxation": {"source": "a calculated one from the Alexandria database", "space_group": "C2/m", "cell": {"a": 9.827, "b": 5.68, "c": 5.713, "beta": 125.42}, "sites": [["Sr", "4i", 0.2504, 0, 0.7547], ["Ti", "2a", 0, 0, 0], ["Sn", "2d", 0, 0.5, 0.5], ["O", "4i", 0.2436, 0, 0.3024], ["O", "8j", 0.0311, 0.2443, 0.7877]]}}, "notes_on_the_results": {"notes": ["Through its 12 O, Sr shares faces with 6 Sr, 4 Ti and 4 Sn, and corners with 12 Sr. Through its 6 O, Ti shares faces with 8 Sr, and corners with 6 Sn. Through its 6 O, Sn shares faces with 8 Sr, and corners with 6 Ti.", "The formation energy is relative to fcc Sr (ferromagnetic in r²SCAN, unlike the real metal; the moments lower that metal by about 8 meV per Sr atom), ω-Ti (lower in r²SCAN than its usual form), grey Sn and O₂ molecules.", "Another structure of this formula, one from the Materials Project in space group Fm-3m, lies 9 meV per atom above the crystal.", "No moments survive from a start with parallel spins.", "The band gap is direct, at the zone-boundary point k = (1, 0, 0). The valence bands are as high at a point near k = (0.4, 0, 0), to within 0.01 eV. Here k is in the reciprocal axes of the conventional cell."]}, "run_times": {"relaxation_and_ground_state": ["The learned potential PET-MAD, first guess at the structure, which DFT may not use (10 atoms): 15 s on 4 vCPUs (AMD EPYC).", "r²SCAN single point, 3 runs (10 atoms): from 7 s (48 k-points) to 12 s (300 k-points) on 4 vCPUs (AMD EPYC), summing to 30 s.", "r²SCAN relaxation (10 atoms, 4×4×4 k-mesh, 5 steps): 11 s on 4 vCPUs (AMD EPYC).", "r²SCAN single point with band energies, 2 runs (10 atoms, 4×4×4 k-mesh): 10 s (bands at 31 k-points) and 19 s (bands at 143 k-points) on 4 vCPUs (AMD EPYC).", "r²SCAN+SOC single point with band energies (10 atoms, 48 k-points, bands at 8 k-points): 17 s on 4 vCPUs (AMD EPYC).", "Together these used 6.8 vCPU-minutes."]}}